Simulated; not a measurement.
{"material": "amorphous Al₂O₃", "defect": "Pd in place of Al", "method": "These results are calculated by density functional theory, in the hybrid HSE06 unless a key names another functional. The film is modelled by 6 periodic cells, with no surface, which were chosen from 8 for a low energy and a wide gap. First the learned potential PET-MAD-S 1.6 quenched them from the melt at about 60 K/ps, with springs to keep hot anions from pairing. r²SCAN then aged each by keeping whichever of over 100 local disturbances lowered it, and r²SCAN+rVV10 relaxed it to zero stress. Plain r²SCAN then relaxed its atoms once more. Each site is a random Al atom of a cell. The film only relaxes about the defect, and isn't melted or annealed with it, so an impurity that was there during growth may be bonded otherwise. Our plane-wave PAW DFT code relaxed each charge at fixed volume and spin, first in r²SCAN (500 eV) from distorted starts and from the neighbouring charges' structures, and then in HSE06 (450 eV) from the best of those, at the k-point (¼, ¼, ¼), with Γ too for the band edges. Spin–orbit coupling and zero-point motion are left out. Charged cells have Kumagai and Oba's correction, and vertical levels that of Gake et al., both in our own code, with the film's dielectric constants from perturbation theory in r²SCAN, at Γ in one to three of its cells.", "known_error": "In our tests, mostly on vacancies, H and main-group guests in oxides and nitrides, a site's thermodynamic level in HSE06 moved by 0.05 eV in VASP at the same structures (root mean square), by 0.2 in a cell four times as large, and by 0.2 with 60% more starts, which moved a mean of six sites by 0.1. Most hardly moved, and a few by 1 eV or more. Those starts moved HSE06's vertical levels by 0.4 eV, and formation energies in both HSE06 and r²SCAN by 0.2, apart from two sites in Si₃N₄. Where we compared them, HSE06's gaps of such cells lay from about 1.5 eV under measured ones (SiO₂ and AlN) to about 1 over (Nb₂O₅), so whether a level near an edge is in a real film's gap isn't settled.", "check_against_measurements": "In HSE06, eleven vertical levels in amorphous oxides were 0.9 eV from measured absorption, photoemission and detrapping energies (root mean square), which misses our bar of 0.6, though an absorption also has the attraction that these leave out. The error in a change was 1.2 eV, against 2.1 for predicting none. HSE06's thermodynamic levels in two silicate glasses failed against redox potentials in melts: under 80% of pairs were in order, and changes were worse than predicting none. A melt compensates each charge and these cells don't, and the errors follow the defect's charge, by about 1 eV for each unit.", "definitions": "A level is the Fermi level at which two relaxed charges are equal in energy, whatever barrier lies between them. A vertical level keeps the atoms of its first charge, and has no attraction between electron and hole. Each method's edges are its own highest filled and lowest empty levels of the same cell with nothing added. They can be tail states, and they and the film's own traps can lie on the miscoordinated atoms that a fast quench leaves. U is the level at which a charge gains an electron less that at which it loses one. It is given only at sites where every carrier is on or beside the defect, and the spin on the Pd changes in both steps with no bond between anions made or broken, so its mean needn't be the difference of the mean levels. A carrier counts as spread if under about half of it lies in a sphere of 15 atoms' volume. So small a cell can't hold a shallow, hydrogen-like state. A state with no unpaired electron is spin-restricted. Each method has its own state of each charge, which is the lowest that it found, except that one with a spread carrier has to be 0.7 eV lower to count, and one with a carrier trapped elsewhere 0.5 eV. Charges that weren't tried can be lower, as the film itself can trap further carriers. A bond is any contact within 0.45 Å of the covalent radii's sum that no third atom bridges at over 80°. Formation energies have the Fermi level at the method's own valence edge, and exchange atoms with fcc Pd and fcc Al. They leave out what the glass itself gained, where undoing the defect shows a gain. If the Pd held all the change, its formal valence would be the charge plus 3. An atom's spin or share is that in its Voronoi cell.", "charges_tried": ["+1", "0", "−1", "−2", "−3"], "site": "2 of 6", "place_angstrom": [7.22, 7.48, 3.51], "bonds_of_the_Al_that_was_there_in_r2scan": "O at 1.78, O at 1.81, O at 1.85, O at 1.88, O at 1.89 Å", "the_host_cells_atoms_by_number_of_bonds_in_r2scan": {"Al": {"4": 15, "5": 23, "6": 6}, "O": {"3": 53, "4": 13}}, "structure_before_relaxing_made_from_the_r2scan_host": {"lattice_angstrom": [[10.613, 0.201, -0.081], [0.205, 10.437, 0.081], [-0.082, 0.079, 10.507]], "positions_angstrom": {"Al1": [0.09, 1.56, 0.84], "Al2": [10.36, 4.73, 2.03], "Al3": [6.08, 9.12, 5.41], "Al4": [9.08, 7.19, 0.72], "Al5": [10.92, 10.19, 6.19], "Al6": [1.1, 4.56, 4.69], "Al7": [6.62, 8.23, 0.24], "Al8": [9.06, 8.56, 5.36], "Al9": [1.17, 6.33, 0.69], "Al10": [4.14, 3.89, 6.07], "Al11": [7.08, 5.2, 1.77], "Al12": [8.58, 2.74, 2.85], "Al13": [2.58, 0.48, 10.49], "Al14": [9.51, 4.34, 10.03], "Al15": [2.22, 7.5, 3.26], "Al16": [2.23, 0.08, 2.8], "Al17": [2.49, 2.92, 2.47], "Al18": [5.13, 1.25, 6.06], "Al19": [7.21, 7.86, 8.08], "Al20": [0.53, 5.56, 7.91], "Al21": [8.42, 10.6, 7.16], "Al22": [1.73, 3.21, 9.79], "Al23": [7.7, 0.56, 4.2], "Al24": [4.94, 3.39, 0.65], "Al25": [4.23, 6.46, 1.15], "Al26": [4.42, 6.78, 4.52], "Al27": [8.57, 10.39, 1.24], "Al28": [3.4, 0.84, 7.99], "Al29": [3.11, 9.39, 5.75], "Al30": [3.38, 5.25, 9.05], "Al31": [4.31, 8.61, 8.99], "Al32": [5.32, 0.55, 1.58], "Al33": [9.28, 2.84, 5.79], "Al34": [1.35, 7.0, 5.89], "Al35": [0.6, 8.96, 0.97], "Al36": [8.89, 1.88, 8.99], "Al37": [0.77, 8.59, 8.83], "Al38": [8.07, 4.79, 7.88], "Al39": [5.87, 0.5, 9.29], "Al40": [1.98, 2.05, 5.36], "Al41": [5.67, 2.74, 3.42], "Al42": [5.21, 6.2, 7.2], "Al43": [8.29, 5.3, 4.63], "O44": [8.32, 8.74, 7.01], "O45": [2.55, 9.13, 3.89], "O46": [5.61, 7.96, 4.1], "O47": [4.9, 7.86, 0.37], "O48": [7.68, 9.16, 4.2], "O49": [2.32, 1.61, 3.64], "O50": [1.3, 4.11, 2.92], "O51": [4.42, 4.56, 7.69], "O52": [2.65, 3.84, 5.13], "O53": [8.09, 3.51, 9.12], "O54": [4.93, 5.49, 5.53], "O55": [3.56, 0.18, 1.6], "O56": [6.92, 5.65, 3.52], "O57": [7.93, 7.68, 9.81], "O58": [6.89, 6.04, 7.9], "O59": [4.64, 10.19, 5.4], "O60": [0.76, 0.08, 1.77], "O61": [8.58, 7.0, 4.72], "O62": [9.1, 1.82, 7.19], "O63": [3.36, 1.94, 6.51], "O64": [9.35, 4.43, 3.54], "O65": [6.83, 9.94, 0.89], "O66": [7.57, 0.63, 8.7], "O67": [8.4, 4.39, 6.17], "O68": [5.33, 2.82, 5.15], "O69": [6.1, 9.01, 8.99], "O70": [10.71, 7.76, 10.08], "O71": [4.14, 6.87, 8.51], "O72": [3.13, 7.54, 5.64], "O73": [3.75, 6.57, 2.88], "O74": [10.49, 2.8, 9.6], "O75": [10.85, 8.54, 5.49], "O76": [1.85, 2.16, 0.93], "O77": [9.48, 8.92, 1.32], "O78": [8.15, 2.31, 4.53], "O79": [1.4, 6.33, 4.22], "O80": [1.78, 4.55, 8.55], "O81": [2.77, 6.14, 10.64], "O82": [0.5, 5.4, 6.19], "O83": [0.35, 2.83, 5.37], "O84": [1.73, 7.82, 1.67], "O85": [5.88, 7.9, 6.69], "O86": [1.59, 0.27, 5.76], "O87": [7.36, 7.29, 1.71], "O88": [10.36, 6.49, 1.81], "O89": [0.6, 4.6, 0.35], "O90": [8.48, 0.91, 2.59], "O91": [5.16, 1.19, 7.84], "O92": [9.6, 5.42, 8.55], "O93": [9.32, 0.88, 0.03], "O94": [9.36, 10.47, 5.44], "O95": [4.26, 3.12, 2.33], "O96": [1.21, 7.22, 7.77], "O97": [6.96, 3.41, 2.33], "O98": [9.81, 3.02, 1.61], "O99": [6.74, 0.37, 5.86], "O100": [2.28, 1.61, 9.1], "O101": [5.49, 5.13, 0.93], "O102": [5.94, 1.0, 3.18], "O103": [5.6, 1.76, 0.26], "O104": [8.56, 5.19, 0.74], "O105": [3.3, 9.5, 7.62], "O106": [3.5, 3.78, 10.14], "O107": [4.25, 10.33, 9.73], "O108": [1.6, 9.6, 10.1], "O109": [10.49, 9.99, 7.86], "Pd110": [7.22, 7.48, 3.51]}}, "gap_in_hse06_ev": 5.55, "gap_in_r2scan_ev": 4.45, "levels": [{"charges": "+1/0", "above_valence_edge_in_hse06_ev": 0.99, "below_conduction_edge_in_hse06_ev": 4.56, "above_valence_edge_in_r2scan_ev": 0.33}, {"charges": "0/−1", "above_valence_edge_in_hse06_ev": 2.13, "below_conduction_edge_in_hse06_ev": 3.42, "above_valence_edge_in_r2scan_ev": 1.45}, {"charges": "−1/−2", "above_valence_edge_in_hse06_ev": 3.59, "below_conduction_edge_in_hse06_ev": 1.96, "above_valence_edge_in_r2scan_ev": 2.65}, {"charges": "−2/−3", "above_valence_edge_in_hse06_ev": 4.39, "below_conduction_edge_in_hse06_ev": 1.16, "above_valence_edge_in_r2scan_ev": 3.57}], "vertical_levels": [{"from_charge": "+1", "to_charge": "0", "above_valence_edge_in_hse06_ev": 2.81, "below_conduction_edge_in_hse06_ev": 2.74}, {"from_charge": "0", "to_charge": "−1", "above_valence_edge_in_hse06_ev": 3.51, "below_conduction_edge_in_hse06_ev": 2.04}, {"from_charge": "−1", "to_charge": "0", "above_valence_edge_in_hse06_ev": 0.36, "below_conduction_edge_in_hse06_ev": 5.19}, {"from_charge": "−1", "to_charge": "−2", "above_valence_edge_in_hse06_ev": 5.38, "below_conduction_edge_in_hse06_ev": 0.18}, {"from_charge": "−2", "to_charge": "−1", "above_valence_edge_in_hse06_ev": 2.17, "below_conduction_edge_in_hse06_ev": 3.39}, {"from_charge": "−2", "to_charge": "−3", "above_valence_edge_in_hse06_ev": 6.57, "below_conduction_edge_in_hse06_ev": -1.02, "notes_on_hse06": ["Here it lies within the conduction band."]}, {"from_charge": "−3", "to_charge": "−2", "above_valence_edge_in_hse06_ev": 2.98, "below_conduction_edge_in_hse06_ev": 2.57}], "u_by_charge_in_hse06_ev": {"0": 1.14, "−1": 1.46, "−2": 0.81}, "states_in_hse06": [{"charge": "+1", "unpaired_electrons": 0, "carriers": "on or beside the defect", "lowest_of_the_charges_tried_at_fermi_levels": "below 0.99 eV", "formation_energy_in_r2scan_ev": 8.1, "correction_included_in_hse06_ev": 0.39, "bonds_of_the_added_Pd": "O at 1.90, O at 1.94, O at 1.96, O at 2.00, O at 2.09, O at 2.14 Å", "other_minima": [{"uncorrected_energy_over_this_in_hse06_ev": 0.8, "unpaired_electrons": 2}], "unpaired_electrons_tried_in_either_method": [0, 2, 4], "starts": {"HSE06": 2, "r²SCAN": 21}, "largest_force_ev_per_angstrom": 0.021, "relaxed_positions_of_atoms_that_moved_over_0.15_angstrom": {"Al3": [6.11, 9.17, 5.68], "Al4": [9.36, 7.25, 0.66], "Al7": [6.82, 8.16, 0.44], "Al8": [8.87, 8.6, 5.23], "Al9": [1.34, 6.28, 0.73], "Al11": [7.26, 5.07, 1.65], "Al14": [9.63, 4.31, 9.91], "Al19": [7.21, 7.89, 8.24], "Al25": [4.42, 6.31, 1.48], "Al26": [4.26, 6.72, 4.75], "Al30": [3.46, 5.22, 9.23], "Al31": [4.4, 8.63, 8.49], "Al42": [5.2, 6.14, 7.39], "Al43": [8.14, 5.28, 4.54], "O44": [8.0, 8.76, 6.87], "O46": [5.59, 7.82, 4.63], "O47": [5.51, 7.71, 1.63], "O48": [7.47, 9.26, 4.16], "O51": [4.48, 4.51, 7.85], "O54": [4.88, 5.49, 5.74], "O56": [6.69, 5.53, 3.36], "O57": [8.1, 7.7, 9.82], "O61": [8.27, 7.02, 4.62], "O64": [9.22, 4.51, 3.43], "O65": [6.94, 9.88, 1.04], "O69": [6.07, 8.83, 9.34], "O71": [4.13, 6.85, 8.68], "O72": [2.98, 7.58, 5.68], "O73": [3.71, 6.46, 3.11], "O75": [10.65, 8.5, 5.43], "O81": [3.0, 6.12, 10.86], "O85": [5.56, 8.12, 7.11], "O87": [7.8, 6.98, 1.62], "O88": [10.51, 6.44, 1.75], "O89": [0.74, 4.54, 0.31], "O98": [10.0, 2.89, 1.79], "O101": [5.63, 5.05, 0.85], "O104": [8.77, 4.9, 0.73], "O105": [3.16, 9.55, 7.51], "O107": [4.21, 10.19, 9.63], "O109": [10.32, 9.9, 7.79], "Pd110": [6.87, 7.47, 3.27]}}, {"charge": "0", "unpaired_electrons": 1, "carriers": "on or beside the defect", "lowest_of_the_charges_tried_at_fermi_levels": "above 0.99 eV and below 2.13 eV", "formation_energy_in_r2scan_ev": 8.43, "bonds_of_the_added_Pd": "O at 1.92, O at 2.00, O at 2.00, O at 2.03, O at 2.12 Å", "atoms_with_most_spin": [{"atom": "Pd110", "spin": 0.6}, {"atom": "O46", "spin": 0.27, "from_the_added_atom_angstrom": 2.1, "bonds": "Al at 1.74, Al at 1.80, Pd at 2.12 Å"}], "other_minima": [{"uncorrected_energy_over_this_in_hse06_ev": 1.02, "unpaired_electrons": 3}], "unpaired_electrons_tried_in_either_method": [1, 3], "starts": {"HSE06": 2, "r²SCAN": 20}, "largest_force_ev_per_angstrom": 0.032, "relaxed_positions_of_atoms_that_moved_over_0.15_angstrom": {"Al8": [9.05, 8.61, 5.54], "Al12": [8.47, 2.54, 2.72], "Al43": [8.55, 5.29, 4.77], "O44": [8.3, 8.86, 7.14], "O48": [7.72, 9.2, 4.36], "O50": [1.46, 4.19, 2.83], "O56": [7.31, 5.47, 3.45], "O61": [8.5, 6.96, 5.23], "O64": [9.86, 4.74, 3.81], "O87": [7.26, 7.15, 1.55], "O93": [9.24, 0.97, 0.13], "O98": [9.87, 3.01, 1.82], "Pd110": [7.49, 7.38, 3.56]}}, {"charge": "−1", "unpaired_electrons": 0, "carriers": "on or beside the defect", "lowest_of_the_charges_tried_at_fermi_levels": "above 2.13 eV and below 3.59 eV", "formation_energy_in_r2scan_ev": 9.89, "correction_included_in_hse06_ev": 0.03, "bonds_of_the_added_Pd": "O at 1.93, O at 1.94, O at 2.12, O at 2.36, O at 2.47 Å", "other_minima": [{"uncorrected_energy_over_this_in_hse06_ev": 0.44, "unpaired_electrons": 2}, {"uncorrected_energy_over_this_in_hse06_ev": 0.77, "unpaired_electrons": 2}], "unpaired_electrons_tried_in_either_method": [0, 2], "starts": {"HSE06": 5, "r²SCAN": 16}, "largest_force_ev_per_angstrom": 0.017, "relaxed_positions_of_atoms_that_moved_over_0.15_angstrom": {"Al4": [9.27, 7.15, 0.67], "Al5": [10.75, 10.19, 6.05], "Al6": [0.84, 4.58, 4.61], "Al7": [6.74, 8.11, 0.36], "Al8": [8.71, 8.28, 5.33], "Al9": [1.33, 6.29, 0.63], "Al11": [7.23, 5.01, 1.66], "Al12": [8.47, 2.42, 2.52], "Al14": [9.65, 4.34, 9.94], "Al24": [5.11, 3.28, 0.72], "Al25": [4.35, 6.3, 1.39], "Al26": [4.17, 6.81, 4.66], "Al29": [3.02, 9.46, 5.61], "Al30": [3.52, 5.2, 9.16], "Al31": [4.44, 8.63, 8.4], "Al33": [9.17, 2.6, 5.7], "Al34": [1.11, 7.06, 5.81], "Al36": [8.76, 1.92, 9.08], "Al41": [5.96, 3.02, 3.51], "Al43": [8.2, 5.13, 4.56], "O44": [8.17, 8.8, 6.99], "O46": [5.29, 8.08, 4.37], "O47": [5.32, 7.74, 1.35], "O48": [7.55, 9.28, 4.44], "O52": [2.49, 3.9, 5.2], "O54": [4.81, 5.57, 5.63], "O56": [6.83, 4.75, 3.47], "O61": [7.99, 6.82, 4.8], "O62": [8.96, 1.91, 7.32], "O64": [9.69, 4.81, 3.7], "O65": [6.89, 9.84, 1.02], "O67": [8.36, 4.24, 6.12], "O69": [6.09, 8.84, 9.23], "O70": [10.84, 7.7, 10.0], "O72": [2.89, 7.62, 5.65], "O73": [3.62, 6.44, 3.03], "O75": [10.47, 8.55, 5.38], "O77": [9.58, 8.88, 1.21], "O78": [7.97, 2.48, 4.25], "O79": [1.21, 6.43, 4.17], "O81": [2.97, 6.12, 10.73], "O84": [1.86, 7.85, 1.56], "O85": [5.63, 8.12, 6.96], "O86": [1.45, 0.25, 5.66], "O87": [7.66, 6.89, 1.57], "O88": [10.55, 6.48, 1.7], "O89": [0.76, 4.54, 0.28], "O90": [8.51, 0.67, 2.66], "O93": [9.22, 1.01, 0.15], "O94": [9.32, 10.98, 5.46], "O95": [4.4, 3.16, 2.39], "O96": [1.12, 7.28, 7.66], "O97": [7.03, 3.12, 1.74], "O98": [9.99, 2.91, 1.89], "O99": [6.69, 0.54, 5.94], "O103": [5.5, 1.56, 0.22], "O104": [8.84, 4.95, 0.8], "O105": [3.18, 9.55, 7.46], "O106": [3.63, 3.73, 10.2], "O107": [4.18, 10.11, 9.6], "O108": [1.52, 9.66, 9.99], "O109": [10.38, 9.98, 7.75], "Pd110": [6.56, 7.49, 3.05]}}, {"charge": "−2", "unpaired_electrons": 1, "carriers": "on or beside the defect", "lowest_of_the_charges_tried_at_fermi_levels": "above 3.59 eV and below 4.39 eV", "formation_energy_in_r2scan_ev": 12.54, "correction_included_in_hse06_ev": 0.48, "bonds_of_the_added_Pd": "O at 2.00, O at 2.04, O at 2.41, O at 2.46 Å", "atoms_with_most_spin": [{"atom": "Pd110", "spin": 0.75}], "unpaired_electrons_tried_in_either_method": [1, 3], "starts": {"HSE06": 2, "r²SCAN": 19}, "largest_force_ev_per_angstrom": 0.035, "relaxed_positions_of_atoms_that_moved_over_0.15_angstrom": {"Al3": [6.0, 9.22, 5.5], "Al4": [9.23, 7.21, 0.62], "Al5": [10.77, 10.21, 6.07], "Al6": [0.84, 4.59, 4.59], "Al7": [6.7, 8.1, 0.28], "Al8": [8.75, 8.28, 5.42], "Al11": [7.2, 5.07, 1.69], "Al12": [8.44, 2.41, 2.52], "Al24": [5.09, 3.29, 0.74], "Al25": [4.32, 6.34, 1.31], "Al26": [4.21, 6.82, 4.62], "Al29": [3.04, 9.45, 5.6], "Al30": [3.49, 5.19, 9.15], "Al31": [4.45, 8.63, 8.41], "Al33": [9.18, 2.57, 5.69], "Al34": [1.12, 7.05, 5.81], "Al36": [8.77, 1.93, 9.08], "Al41": [5.98, 3.02, 3.51], "Al43": [8.22, 5.15, 4.63], "O44": [8.2, 8.88, 7.03], "O46": [5.18, 8.19, 4.37], "O47": [5.13, 7.77, 0.9], "O48": [7.57, 9.21, 4.47], "O50": [1.4, 4.2, 2.84], "O52": [2.5, 3.89, 5.14], "O54": [4.8, 5.57, 5.61], "O56": [6.87, 4.81, 3.51], "O57": [8.07, 7.67, 9.73], "O59": [4.58, 10.34, 5.43], "O61": [8.22, 6.7, 5.3], "O62": [9.01, 1.88, 7.32], "O64": [9.69, 4.82, 3.72], "O67": [8.34, 4.15, 6.14], "O69": [6.12, 8.92, 9.13], "O70": [10.83, 7.71, 10.0], "O72": [2.88, 7.6, 5.61], "O73": [3.64, 6.48, 2.99], "O75": [10.52, 8.57, 5.4], "O77": [9.58, 8.91, 1.18], "O78": [7.95, 2.45, 4.25], "O79": [1.18, 6.44, 4.15], "O81": [2.9, 6.08, 10.71], "O85": [5.65, 8.08, 6.93], "O86": [1.47, 0.26, 5.66], "O87": [7.62, 6.9, 1.45], "O88": [10.46, 6.46, 1.66], "O89": [0.72, 4.53, 0.28], "O90": [8.48, 0.65, 2.65], "O93": [9.2, 1.04, 0.17], "O94": [9.33, 10.97, 5.45], "O97": [6.97, 3.12, 1.81], "O98": [10.0, 2.87, 1.96], "O99": [6.69, 0.54, 5.93], "O103": [5.5, 1.57, 0.23], "O104": [8.8, 4.82, 0.85], "O105": [3.2, 9.54, 7.46], "O106": [3.63, 3.72, 10.19], "O107": [4.19, 10.13, 9.58], "Pd110": [6.49, 7.68, 2.95]}}, {"charge": "−3", "unpaired_electrons": 0, "carriers": "on or beside the defect", "lowest_of_the_charges_tried_at_fermi_levels": "above 4.39 eV", "formation_energy_in_r2scan_ev": 16.11, "correction_included_in_hse06_ev": 1.26, "bonds_of_the_added_Pd": "O at 2.00, O at 2.01, Al at 2.71 Å", "unpaired_electrons_tried_in_either_method": [0, 2], "starts": {"HSE06": 2, "r²SCAN": 12}, "largest_force_ev_per_angstrom": 0.016, "relaxed_positions_of_atoms_that_moved_over_0.15_angstrom": {"Al4": [9.22, 7.28, 0.53], "Al5": [10.79, 10.21, 6.11], "Al6": [0.85, 4.58, 4.6], "Al8": [8.79, 8.29, 5.44], "Al11": [7.18, 5.08, 1.72], "Al12": [8.44, 2.41, 2.51], "Al21": [8.31, 10.74, 7.19], "Al24": [5.08, 3.32, 0.76], "Al25": [4.41, 6.47, 1.29], "Al33": [9.19, 2.55, 5.69], "Al34": [1.15, 7.04, 5.82], "Al37": [0.92, 8.66, 8.73], "Al41": [5.99, 3.01, 3.53], "O44": [8.29, 8.93, 7.05], "O46": [5.15, 8.24, 4.18], "O47": [4.91, 7.79, 0.22], "O48": [7.61, 9.21, 4.48], "O50": [1.4, 4.19, 2.84], "O56": [6.91, 4.78, 3.54], "O57": [8.05, 7.77, 9.65], "O59": [4.6, 10.24, 5.56], "O61": [8.35, 6.69, 5.39], "O62": [9.04, 1.87, 7.33], "O64": [9.71, 4.82, 3.74], "O67": [8.36, 4.13, 6.15], "O70": [10.88, 7.76, 9.99], "O72": [2.93, 7.56, 5.62], "O73": [3.6, 6.49, 2.94], "O75": [10.56, 8.58, 5.42], "O77": [9.57, 8.93, 1.15], "O78": [7.97, 2.44, 4.24], "O79": [1.18, 6.42, 4.16], "O81": [2.92, 6.11, 10.71], "O87": [7.57, 6.88, 1.3], "O88": [10.4, 6.47, 1.6], "O89": [0.73, 4.53, 0.29], "O90": [8.43, 0.64, 2.61], "O93": [9.2, 1.04, 0.17], "O94": [9.37, 10.99, 5.44], "O95": [4.37, 3.16, 2.43], "O97": [6.95, 3.12, 1.84], "O98": [10.03, 2.84, 2.0], "O99": [6.72, 0.59, 5.92], "O103": [5.5, 1.62, 0.27], "O104": [8.79, 4.74, 0.9], "Pd110": [6.39, 7.57, 2.77]}}]}